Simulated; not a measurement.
{"formula": "AgIn2PSe2", "space_group": "I-4m2", "property": "point defect", "of": {"defect": "Mg on In's site"}, "method": {"name": "r²SCAN+rVV10 supercell at one k-point, searched from several starting structures in PBEsol, corrected for its size, and set against HSE06's band edges", "program": "VASP 6.6.1, with our DFT code for the band edges and the permittivity, and pydefect 0.10.1 for the correction", "known_error": "Twenty-four acceptors' levels were 0.26 eV from measured ones on average, and mostly too deep; formation energies were 0.5 eV off for Schottky and Frenkel pairs, nearly all in halides, and a like calculation of neutral oxygen vacancies was 0.8 eV off."}, "notes": ["Charges from +1 to −1 were calculated, in a supercell of 54 atoms whose images lie 12.5 Å apart. There, at one mean-value k-point, away from Γ, VASP relaxed eight defect structures with PBEsol, and then, with r²SCAN+rVV10, the best at each charge that the defect held. A relaxation stops, often at its first step in the second functional, once it is predicted to gain under 4 meV more in the first or 8 meV in the second, and that gain is counted. One that runs out of steps may have up to 50 meV left. The size correction (after Kumagai and Oba) uses a static permittivity of 10.1 to 11.3 by axis, from our DFT code's perturbation theory with r²SCAN. That functional gives this crystal a direct gap of only 0.37 eV, so the permittivity is a rough one, from a coarse k-mesh that avoids the points of high symmetry.", "Only the nearest neighbours are listed, so longer bonds may be left out.", "The remaining notes are on the crystal's structure and ground state.", "r²SCAN+rVV10 puts Cu's and Ag's filled d levels too high, so such a compound's gap is typically 0.6 to 1.1 eV too narrow, and can close."], "values": {"host_band_gap_eV": 0.86, "stable_charges": [0, -1], "transition_levels": [{"charges": "0/-1", "above_valence_band_eV": 0.06, "below_conduction_band_eV": 0.8, "kind": "shallow acceptor"}], "formation_energy_with_fermi_level_at_valence_band_top_eV": {"0": 1.53, "-1": 1.59}, "formation_energy_with_fermi_level_in_mid_gap_eV": 1.16, "growth_for_these_energies": {"favours_the_defect": "most", "chemical_potentials_from_elements_at_0_K_eV": {"Mg": -2.31, "In": -0.64}, "in_equilibrium_with": ["the phases into which the crystal would decompose, in its place", "elemental Ag", "solid AgP₂ from the Materials Project", "solid InP from the Materials Project", "solid AgIn₅Se₈ (structure by analogy)", "solid MgIn₂Se₄ from the Materials Project"]}}, "structure": {"cell": {"a": 4.18, "c": 18.456}, "sites": [["Ag", "2a", 0, 0, 0], ["In", "4e", 0, 0, 0.3289], ["P", "2c", 0, 0.5, 0.25], ["Se", "4f", 0, 0.5, 0.5865]], "relaxed_in": "r²SCAN+rVV10", "starting_structure": "a calculated one, made by putting other elements into a structure from the Materials Project or the Crystallography Open Database and relaxing it with the learned potential PET-OMat"}, "ground_state": {"method": "r²SCAN+rVV10", "program": "our DFT code", "energy_above_hull_meV_per_atom": 16, "magnetic_order": "none"}, "notes_on_the_results": {"notes": ["Aligned by the mean electrostatic potential, HSE06's valence-band top lies 0.34 eV below r²SCAN+rVV10's, and its conduction-band bottom 0.20 eV above r²SCAN+rVV10's, whose gap is 0.31 eV with the supercell's settings. Unless it is said below, a deep level stays put while those edges move, so its depth changes by that edge's shift.", "The level (0/−1) is shallow: no deeper state of its hole was found by a search that began in PBEsol, and a hydrogen-like model with a calculated band mass of 0.53 free-electron masses binds it by roughly 0.06 eV.", "At a charge of −1, it has 2 P at 2.52 Å and 2 Se at 2.54 Å, where In had 2 P at 2.55 Å and 2 Se at 2.61 Å.", "These energies put the crystal 16 meV per atom above its competing phases of other formulas, which is within the functional's error, so it is taken as level with them, which narrows the chemical potentials' range or fixes them."]}, "run_times": {"this_property": ["Our DFT code, r²SCAN single point, 2 runs (6 atoms): 8 s (64 k-points) and 12 s (243 k-points) on 4 vCPUs (AMD EPYC).", "Our DFT code, r²SCAN single point with band energies, 4 runs (6 atoms): from 8 s (147 k-points, bands at 4 k-points) to 20 s (144 k-points, bands at 92 k-points) on 4 vCPUs (AMD EPYC), summing to 49 s.", "Our DFT code, HSE06 single point, 2 runs (6 atoms, 147 k-points): 35 to 42 s each on 16 vCPUs (AMD EPYC).", "Our DFT code, r²SCAN DFPT permittivity and Born charges with their ground state (6 atoms, 64 k-points): 3.1 min on 4 vCPUs (AMD EPYC).", "Our DFT code, r²SCAN DFPT Γ-point phonons with their ground state (6 atoms, 64 k-points): 12 min on 4 vCPUs (AMD EPYC).", "pydefect, finite-size charge corrections, 11 runs: 2 to 3 s each on 4 vCPUs (AMD EPYC), summing to 23 s.", "Its runs, timed or not, include those on the perfect crystal, and any on an element, but not those behind its hull of competing phases."]}}